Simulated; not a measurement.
{"formula": "Zr2ON2", "space_group": "P1", "property": "effective masses", "method": {"name": "r²SCAN without spin–orbit coupling or phonons, as the bare bands' conductivity masses, averaged over each edge's carriers at 300 K", "program": "The DFT code and BoltzTraP2 26.3.1", "known_error": "We have no test on bands as narrow as its holes', whose masses depend strongly on the functional, and whose real carriers often hop as small polarons, while in our tests the electrons' masses of 12 semiconductors were 8% off HSE06's."}, "notes": ["A carrier's mass is the harmonic mean over directions.", "The distance to the next band is the least at one k-point, among the states within 0.1 eV of the edge.", "Coordinates of k are in the reciprocal axes of the conventional cell.", "The remaining notes are on the crystal's structure and ground state.", "The gap in r²SCAN is typically 20 to 30% too narrow, by our tests."], "values": {"electron_mass_mₑ": 0.71, "electron_masses_by_direction_mₑ": {"at 9° from [11−1]": 0.68, "at 27° from [101]": 0.7, "at 21° from the normal to the ac plane": 0.76}, "electron_density_of_states_mass_mₑ": 0.7, "effective_density_of_conduction_states_at_300_K_per_cm3": 1.5e+19, "conduction_bottom_at": "Γ", "distance_to_the_next_conduction_band_eV": 0.66, "hole_mass_mₑ": 4.0, "hole_masses_by_direction_mₑ": {"at 22° from the normal to the ac plane": 3.4, "at 8° from a": 4.4, "at 11° from [01−1]": 4.6}, "hole_density_of_states_mass_mₑ": 6.0, "effective_density_of_valence_states_at_300_K_per_cm3": 3.7e+20, "valence_top_at": "zone-boundary point k = (−0.5, 0.5, 0.5)", "distance_to_the_next_valence_band_eV": 0.0}, "structure": {"cell": {"a": 8.762, "b": 8.789, "c": 8.796, "alpha": 109.47, "beta": 109.44, "gamma": 109.34}, "sites": [["Zr", "1a", 0, 0, 0], ["Zr", "1a", 0.0059, 0.4929, 0.5013], ["Zr", "1a", 0.0394, 0.7059, 0.2438], ["Zr", "1a", 0.226, 0.1845, 0.4616], ["Zr", "1a", 0.2567, 0.4712, 0.226], ["Zr", "1a", 0.2675, 0.9636, 0.7152], ["Zr", "1a", 0.2919, 0.7451, 0.9635], ["Zr", "1a", 0.4738, 0.2148, 0.1833], ["Zr", "1a", 0.4916, 0.9223, 0.4221], ["Zr", "1a", 0.5118, 0.4348, 0.9262], ["Zr", "1a", 0.5388, 0.7145, 0.7504], ["Zr", "1a", 0.7195, 0.6776, 0.4704], ["Zr", "1a", 0.7456, 0.9669, 0.2069], ["Zr", "1a", 0.7576, 0.4728, 0.7146], ["Zr", "1a", 0.7865, 0.2532, 0.9699], ["Zr", "1a", 0.9733, 0.2204, 0.6761], ["O", "1a", 0.0275, 0.2224, 0.9377], ["O", "1a", 0.2071, 0.9529, 0.9372], ["O", "1a", 0.2166, 0.2008, 0.7309], ["O", "1a", 0.4916, 0.4758, 0.1795], ["O", "1a", 0.7151, 0.1877, 0.6819], ["O", "1a", 0.7682, 0.9306, 0.4546], ["O", "1a", 0.9803, 0.9157, 0.1985], ["O", "1a", 0.9815, 0.7444, 0.4767], ["N", "1a", 0.0148, 0.4519, 0.247], ["N", "1a", 0.0268, 0.4912, 0.7603], ["N", "1a", 0.2406, 0.6891, 0.1691], ["N", "1a", 0.2624, 0.231, 0.2523], ["N", "1a", 0.2863, 0.7284, 0.7025], ["N", "1a", 0.3004, 0.9784, 0.4897], ["N", "1a", 0.4807, 0.4287, 0.6704], ["N", "1a", 0.4834, 0.7004, 0.4827], ["N", "1a", 0.5176, 0.6925, 0.9924], ["N", "1a", 0.5243, 0.1911, 0.9515], ["N", "1a", 0.5266, 0.0095, 0.2259], ["N", "1a", 0.7216, 0.4241, 0.4407], ["N", "1a", 0.7492, 0.0004, 0.9799], ["N", "1a", 0.7887, 0.5113, 0.986], ["N", "1a", 0.8067, 0.7387, 0.7491], ["N", "1a", 0.9956, 0.2323, 0.4437]], "relaxed_in": "r²SCAN", "starting_structure": "a calculated one from the Materials Project"}, "ground_state": {"method": "r²SCAN", "program": "dft", "energy_above_hull_meV_per_atom": 0, "magnetic_order": "none"}, "run_times": {"this_property": ["r²SCAN single point with band energies, 6 runs (40 atoms, 3×3×3 k-mesh): from 26 s (bands at 16 k-points) to 2.9 min (bands at 320 k-points) on 16 vCPUs (AMD EPYC), summing to 11 min.", "BoltzTraP2, band interpolation and Boltzmann transport (40 atoms, 8 bands, 609 irreducible k-points): 31 s on 4 vCPUs (AMD EPYC).", "Together these used 3.0 vCPU-hours."]}}